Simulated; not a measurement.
{"formula": "ZnInGaO4", "space_group": "R3m", "property": "a dopant's or impurity's charge states, levels and formation energy", "of": {"defect": "P on Ga's site"}, "series": ["Guests on Ga's site in ZnInGaO4 (R3m)", "P on Ga's site in different crystals"], "results": {"r²SCAN": {"method": {"name": "r²SCAN supercell at one k-point, searched from several starting structures in PBEsol, corrected for its size, and set against HSE06's band edges, with the energies of the states that are stable or nearly so from a larger supercell of 175 atoms", "program": "VASP 6.6.1 for the supercells and the alignment of the band edges, and our DFT code for the host's permittivities, gap in HSE06 and competing phases, with our own scripts for the search, the relaxations and the size correction", "known_error": "As it's run here, against 16 measured levels of s and p elements on a site (12 in Si or Ge), this method was 0.09 eV off on average, or 7% of the gap (34% at worst), where guessing mid-gap is 31% off. That passed our mark. It gave no value for 2 more. The tests of the method as it's run here weren't blind: the calculation, and our rules for which values count, were refined after results on those cases had been seen, though nothing was fitted to them. Formation energies were checked only for 8 interstitial 3d metals in Si, and were 0.43 eV (16%) from measured ones on average, and mostly too low.", "formation_energies": "They are VASP's, all raised by 0.02 eV, which is our DFT code's difference from it on single points at a charge of +2, each with its own elements. That is because VASP's PAW files here are lighter."}, "values": {"host_band_gap_in_HSE06_eV": 3.03, "stable_charges": [2, 1, 0], "further_charges_may_be_stable": true, "transition_levels": [{"charges": "+2/+1", "rests_on": "a hydrogen-like model with r²SCAN's band mass", "above_valence_band_eV": 2.92, "below_conduction_band_eV": 0.11, "kind": "shallow donor"}, {"charges": "+1/0", "rests_on": "a hydrogen-like model with r²SCAN's band mass", "above_valence_band_eV": 3.0, "below_conduction_band_eV": 0.03, "kind": "shallow donor"}], "formation_energy_with_fermi_level_at_valence_band_top_eV": {"+2": -3.1, "+1": -0.18, "0": 2.82}, "formation_energy_with_fermi_level_in_mid_gap_eV": -0.07, "growth_for_these_energies": {"favours_the_defect": "most", "chemical_potentials_from_elements_at_0_K_eV": {"P": -1.35, "Ga": -0.8}, "in_equilibrium_with": ["the phases into which the crystal would decompose, in its place", "solid InO from Alexandria", "solid ZnO from the Materials Project", "solid In₂O₃ from the Materials Project", "solid ZnGa₂O₄ from the Materials Project", "solid In₂O(PO₄) from the Materials Project"]}}, "bader_charges": {"method": "Bader's partition of r²SCAN's density in our DFT code, on VASP's structures and spins, in units of e. They are usually much smaller than formal charges.", "by_the_cell's_charge": {"+2": {"guest": 3.77, "atom_that_it_replaces": 1.99, "nearest_neighbours": [{"element": "O", "count": 5, "mean_charge": -1.46, "in_the_perfect_crystal": -1.33}]}}}, "second_code": {"method": "Our DFT code repeated the stable states in r²SCAN as single points on VASP's structures and spins, with its own PAW files and its own energies of the elements. It then searched each for a lower electronic state, with the spin free and the atoms held. The structures, the band edges, any change in a larger supercell and any hydrogen-like estimate are taken from the first calculation, so those aren't checked.", "formation_energy_from_the_elements_in_mid_gap": {"VASP_eV": -0.64, "dft_eV": -0.62, "difference_as_percent": 2.7}, "search_by_charge": {"+2": "It found no state more than 0.05 eV lower."}}}, "HSE06": {"method": {"name": "HSE06 supercell at one k-point, with the atoms relaxed from where r²SCAN left them after a search in PBEsol, and corrected for its size, with r²SCAN's changes of energy in a larger supercell of 175 atoms", "program": "Our DFT code, after the semilocal runs in VASP 6.6.1, with our own scripts for the search, the relaxations and the size correction", "known_error": "As it's run here, against 18 measured levels of s and p elements on a site (13 in Si or Ge), this method was 0.08 eV off on average, or 9% of the gap (36% at worst), and mostly too high, where guessing mid-gap is 32% off. That passed our mark. The tests of the method as it's run here weren't blind: the calculation, and our rules for which values count, were refined after results on those cases had been seen, though nothing was fitted to them."}, "values": {"host_band_gap_eV": 3.06, "stable_charges": [2, 1, 0], "further_charges_may_be_stable": true, "transition_levels": [{"charges": "+2/+1", "rests_on": "a hydrogen-like model with r²SCAN's band mass", "above_valence_band_eV": 2.95, "below_conduction_band_eV": 0.11, "kind": "shallow donor"}, {"charges": "+1/0", "rests_on": "a hydrogen-like model with r²SCAN's band mass", "above_valence_band_eV": 3.03, "below_conduction_band_eV": 0.03, "kind": "shallow donor"}]}}, "DD-RSH-CAM": {"method": {"name": "DD-RSH-CAM supercell at one k-point, with the atoms relaxed from where r²SCAN left them after a search in PBEsol, and corrected for its size, with r²SCAN's changes of energy in a larger supercell of 175 atoms", "program": "Our DFT code, after the semilocal runs in VASP 6.6.1, with our own scripts for the search, the relaxations and the size correction", "known_error": "As it's run here, against 16 measured levels of s and p elements on a site (13 in Si or Ge), this method was 0.10 eV off on average, or 10% of the gap (42% at worst), and mostly too high, where guessing mid-gap is 31% off. That passed our mark. It gave no value for 2 more. The tests of the method as it's run here weren't blind: the calculation, and our rules for which values count, were refined after results on those cases had been seen, though nothing was fitted to them."}, "values": {"host_band_gap_eV": 4.49, "stable_charges": [2, 1, 0], "further_charges_may_be_stable": true, "transition_levels": [{"charges": "+2/+1", "rests_on": "a hydrogen-like model with r²SCAN's band mass", "above_valence_band_eV": 4.38, "below_conduction_band_eV": 0.11, "kind": "shallow donor"}, {"charges": "+1/0", "rests_on": "a hydrogen-like model with r²SCAN's band mass", "above_valence_band_eV": 4.46, "below_conduction_band_eV": 0.03, "kind": "shallow donor"}]}}}, "agreement": "The functionals r²SCAN, HSE06 and DD-RSH-CAM agree that this defect can turn positive (a donor level), and that it is stable at a charge of +2, +1 and 0. A level counts here however deep it is, and needn't dope the crystal. Further charges may be stable in each. Of the levels that can be compared, (+2/+1) differs most: r²SCAN, HSE06 and DD-RSH-CAM make it shallow by the same hydrogen-like model, and differ by 2% of the gap. These results aren't independent: the hybrids start from r²SCAN's structures and spins, or from each other's, and try no other charge, and r²SCAN takes HSE06's band edges.", "formation_energy_from_the_elements_in_mid_gap": {"about": "The guest comes from its element at 0 K, and any atom that it replaces returns to its own, so no compound limits their chemical potentials. The Fermi level is in the middle of HSE06's gap, and each method has its own lowest charge there. The elements have r²SCAN's structures and magnetic orders in each method, but for weak moments and moves worth under 0.05 eV, and any change that r²SCAN found in a larger supercell is added in each. Unless it's noted otherwise, the r²SCAN and rev-vdW-DF2 values are VASP's, shifted by our DFT code's difference from it on single points in r²SCAN. The HSE06 value comes from the same code and supercells as its levels, with no dispersion forces. The rev-vdW-DF2 value comes from single points in VASP on r²SCAN's structures and spins, at each charge within 0.5 eV of the lowest in r²SCAN. HSE06's and rev-vdW-DF2's formation energies haven't been checked against measurements.", "r²SCAN": {"program": "VASP, shifted towards our DFT code", "charge": 2, "energy_eV": -0.62}, "HSE06": {"program": "our DFT code", "charge": 2, "energy_eV": -0.91, "by_charge_with_fermi_level_at_valence_band_top_eV": {"+2": -3.97}}, "rev-vdW-DF2": {"program": "VASP, shifted towards our DFT code", "charge": 2, "energy_eV": -0.78}, "agreement": {"on_the_sign": "they agree", "spread_eV": 0.29, "spread_as_percent_of_the_mean_size": 38}}, "explaining_quantities": {"about": "These are for the first supercell, and the charges that came out stable, except those whose energy is only an estimate. Each functional relaxes from the last one's structure, and stops once it's predicted to gain under 8 meV more (16 in r²SCAN, after its first step), so distances may be a few hundredths of an Å off its own minimum, or still the last one's. One k-point can split bonds that should be equal, by as much as 6% for a soft centre in a narrow gap, and so a splitting of that size doesn't show a real distortion. A guest's move off its site may be false too. Orbitals are Kohn–Sham ones at the supercell's one k-point, which misses the band edges, and count from that functional's own valence-band top with no correction for the cell's charge, so they aren't transition levels. The nearest atoms needn't all be bonded.", "host_band_edges_on_r²SCAN's_structure_with_the_mean_potentials_aligned": {"r²SCAN": {"valence_band_top_eV": 0.0, "conduction_band_bottom_eV": 1.76}, "HSE06": {"valence_band_top_eV": -0.96, "conduction_band_bottom_eV": 2.07}}, "host_static_permittivity_in_r²SCAN_principal_values": [9.4, 9.4, 13.0], "r²SCAN": {"moments_and_shares": "within VASP's atomic spheres", "nearest_atoms_of_the_replaced_atom_Å": {"O": [1.91, 1.91, 1.91, 1.95, 1.97]}, "by_charge": {"+2": {"nearest_atoms_Å": {"O": [1.62, 1.62, 1.62, 1.74, 1.78]}, "guest_off_its_site_Å": 0.04, "largest_move_of_a_host_atom_Å": 0.3, "the_cell's_moment_μB": 0, "highest_filled_orbital": {"eV": -0.3, "percent_on_the_guest": 0}, "lowest_empty_orbital": {"eV": 2.48, "percent_on_the_guest": 2}}}}, "HSE06": {"moments_and_shares": "Hirshfeld's and Voronoi's, in our DFT code", "nearest_atoms_of_the_replaced_atom_Å": {"O": [1.91, 1.91, 1.91, 1.95, 1.97]}, "by_charge": {"+2": {"nearest_atoms_Å": {"O": [1.61, 1.61, 1.61, 1.73, 1.78]}, "guest_off_its_site_Å": 0.03, "largest_move_of_a_host_atom_Å": 0.3, "the_cell's_moment_μB": 0, "highest_filled_orbital": {"eV": -0.27, "percent_on_the_guest": 0}, "lowest_empty_orbital": {"eV": 3.81, "percent_on_the_guest": 1}}}}, "DD-RSH-CAM": {"moments_and_shares": "Hirshfeld's and Voronoi's, in our DFT code", "nearest_atoms_of_the_replaced_atom_Å": {"O": [1.91, 1.91, 1.91, 1.95, 1.96]}, "by_charge": {"+2": {"nearest_atoms_Å": {"O": [1.6, 1.6, 1.6, 1.72, 1.76]}, "guest_off_its_site_Å": 0.03, "largest_move_of_a_host_atom_Å": 0.31, "the_cell's_moment_μB": 0, "highest_filled_orbital": {"eV": -0.18, "percent_on_the_guest": 0}, "lowest_empty_orbital": {"eV": 5.29, "percent_on_the_guest": 1}}}}}, "structure": {"host": {"relaxed_in": "r²SCAN", "relaxed_by": "our DFT code", "cell": {"a": 3.311, "c": 25.765}, "sites": [["Zn", "3a", 0, 0, 0], ["In", "3a", 0, 0, 0.2157], ["Ga", "3a", 0, 0, 0.4317], ["O", "3a", 0, 0, 0.0977], ["O", "3a", 0, 0, 0.3553], ["O", "3a", 0, 0, 0.5074], ["O", "3a", 0, 0, 0.9235]], "starting_structure": "a calculated one from the Materials Project"}, "defect_in_r²SCAN": {"supercell_vectors_Å": [[-4.966, -8.601, 0.0], [4.966, -8.601, 0.0], [-1.655, -4.779, 8.588]], "the_16_nearest_atoms_from_the_guest_by_charge_Å": {"+2": [["O", 1.4, 0.81, -0.02], ["O", 0.0, -1.62, -0.02], ["O", -1.4, 0.81, -0.03], ["O", 0.0, 0.0, 1.74], ["O", 0.0, 0.0, -1.78], ["Zn", 1.64, 0.94, -2.6], ["Zn", 0.0, -1.9, -2.6], ["Zn", -1.65, 0.95, -2.62], ["Ga", 1.63, 2.89, -0.04], ["Ga", -1.63, 2.89, -0.03], ["Ga", -1.69, -2.86, -0.04], ["Ga", -3.32, -0.03, -0.03], ["Ga", 1.69, -2.86, -0.02], ["Ga", 3.32, -0.04, -0.02], ["In", 1.66, 0.96, 3.01], ["In", 0.0, -1.92, 3.01]]}}}, "notes": {"on all the methods": ["Charges from +2 to 0 were calculated, in a supercell of 63 atoms whose images lie 9.9 Å apart. There, at one mean-value k-point, away from Γ, VASP relaxed 17 defect structures with PBEsol, and then, with r²SCAN, the best at each charge that the defect held. A relaxation stops, often at its first step in the second functional, once it is predicted to gain under 4 meV more in the first or 8 meV in the second (16 after its first step), and that gain is counted. One that runs out of steps may have up to 50 meV left. The size correction (after Kumagai and Oba) uses a static permittivity of 9.4 to 13.0 by axis. Of the structures in PBEsol, 4 began from random distortions, at a charge of +2. Where PBEsol left other forms near the best there, the lowest few were relaxed in r²SCAN too. Last, one in PBEsol began from the best structure of a nearby charge. That stage found no clearly lower state that is counted.", "No run was made at a negative charge, since the search stops where PBEsol shows no level of the defect's own for more electrons, so such a state isn't ruled out.", "Only the nearest neighbours are listed, so longer bonds may be left out.", "Every value leaves out spin–orbit coupling, which in r²SCAN narrows the host's gap by 0.02 eV (1%).", "The host was relaxed with its symmetry kept. On a coarser k-mesh that both codes took, VASP's gap with the supercell's PAW files differs from our DFT code's in HSE06 by −0.051 eV (−1.7%), and in DD-RSH-CAM by −0.065 eV (−1.5%). The conduction-band bottom is set by our DFT code's gap, so depths below it from VASP's cells would change by as much against VASP's own.", "DD-RSH-CAM's share of exact exchange comes from the electronic permittivity in r²SCAN, and wasn't made self-consistent. Fitted to the screening in the random-phase approximation on r²SCAN's bands, its inverse range is 1.45 Å⁻¹.", "The search can still miss a lower structure. In 91 settled defects of a random sample, twelve further random starting structures at each charge that they held lowered the least energy at some Fermi level by over 0.1 eV in 11, in r²SCAN's first supercell. The median of those falls was 0.4 eV (17% of the gap), and the largest 1.9 eV. Counting unstable charges too, 27 of 424 states fell by over 0.1 eV. This record's values include no such further random structures.", "To scale any error here, 0.1 eV is 3.3% of this crystal's gap in HSE06. The tests and other runs of ours that the methods' notes cite mostly used earlier builds of the programs."], "on r²SCAN": ["Aligned by the mean electrostatic potential, HSE06's valence-band top lies 0.96 eV below r²SCAN's, and its conduction-band bottom 0.32 eV above r²SCAN's, whose gap is 1.76 eV with the supercell's settings. Unless it is said below, a deep level stays put while those edges move, so its depth changes by that edge's shift.", "With r²SCAN, VASP also relaxed the states that are stable or nearly so in a larger supercell, of 175 atoms whose images lie 12.8 Å apart, and corrected them likewise. That changed their energies by +0.04 eV at +2. The results include those changes, while the structures are the first cell's. Any other charge takes the change of the nearest one that was repeated. Counting from the valence-band top, the first cell alone gave (+2/+1) shallow, about 0.11 eV from the conduction-band bottom by a hydrogen-like model; (+1/0) shallow, about 0.029 eV from the conduction-band bottom by a hydrogen-like model.", "The level (+2/+1) is shallow: no deeper state of its electron was found by a search that began in PBEsol, and a hydrogen-like model with a calculated band mass of 0.23 free-electron masses binds it by roughly 0.11 eV. The level (+1/0) is shallow: no deeper state of its electron was found by a search that began in PBEsol, and a hydrogen-like model with a calculated band mass of 0.23 free-electron masses binds it by roughly 0.029 eV.", "At a charge of +2, it has 5 O at 1.62 to 1.78 Å, where Ga had 5 O at 1.91 to 1.97 Å.", "These energies put the crystal 22 meV per atom above its competing phases of other formulas, which is within the functional's error, so it is taken as level with them, which narrows the chemical potentials' range or fixes them.", "O₂ is taken as no richer than at 1000 K and 1 bar, and all else is at 0 K. With the Fermi level less than 1.55 eV above the valence-band top its energy is below zero, so it would form until it had pushed the Fermi level back.", "HSE06 often makes so wide a gap too narrow, by a few tenths of an eV or, in the widest, by over 2 eV, so levels may lie further from one edge or both than is given, and one just inside the true gap may be missed. The edges' error also passes into the formation energies of charged states, and of those with a shallow or localised carrier.", "The chemical potentials rest on energies at 0 K in r²SCAN, by our DFT code, of the elements, the host and any competing phases, each relaxed within its symmetry and searched for lower magnetic states in small cells. Those phases were picked from lists of known and predicted crystals by earlier calculations and learned potentials' estimates, so one may have been missed. Unmeasured cells that seem to be only the host with a little of the guest weren't counted.", "The potentials depend on a compound of which our lists have no measured structure. If it isn't really so stable, the defect would usually cost less."], "on HSE06": ["Our DFT code then relaxed the perfect cell and three of the defect's structures in HSE06, on the same lattice. The perfect cell's atoms moved by up to 0.01 Å, which gained 0.02 eV, and the defect's structures were given the same moves beforehand. The valence-band top and the gap of 3.06 eV are HSE06's by our DFT code for the crystal's own cell, whose atoms were relaxed likewise, but on a k-mesh and with its symmetry kept. That widened the gap by 0.03 eV.", "At each structure's end our DFT code searched for a lower electronic state, with the net spin free. The atoms were held in that search, so it can miss a state that is lower only once they have moved. For the states that count it found none more than 0.03 eV lower.", "With r²SCAN, VASP also relaxed the states that are stable or nearly so in a larger supercell, of 175 atoms whose images lie 12.8 Å apart, and corrected them likewise. That changed their energies by +0.04 eV at +2. HSE06 wasn't run in that cell, and its energies at those charges are given the same changes. Any other charge takes the change of the nearest one that was repeated.", "As the Fermi level rises through the gap, the defect's charge goes from +2 to +1, then 0. (+2/+1) is shallow: no deeper state of its electron was found, and a hydrogen-like model with a calculated band mass of 0.23 free-electron masses binds it by roughly 0.11 eV. (+1/0) is shallow: no deeper state of its electron was found, and a hydrogen-like model with a calculated band mass of 0.23 free-electron masses binds it by roughly 0.029 eV. No negative state was found to be stable in the gap.", "Counting from the valence-band top, the study from r²SCAN's energies, in HSE06's gap of 3.03 eV on r²SCAN's structure, has (+2/+1) shallow, about 0.11 eV from the conduction-band bottom by a hydrogen-like model; (+1/0) shallow, about 0.029 eV from the conduction-band bottom by a hydrogen-like model.", "At a charge of +2, it has 5 O at 1.61 to 1.78 Å, where Ga had 5 O at 1.91 to 1.97 Å.", "In HSE06 some of the charge is in a band at a charge of +1, so that state is left out.", "The defect's own relaxation in HSE06 gained 0.03 eV at +2 and 0.04 eV at 0.", "These further numbers aren't settled. A state at a charge of +1 isn't counted, since some of the charge is in a band. If it is counted, then by HSE06's own states, at +2, +1 and 0, (+2/+1) lies 0.16 eV inside the conduction band. The energy of so spread an electron depends on the cell. At its one k-point, the perfect crystal's lowest empty level lies 0.99 eV above the conduction-band bottom, and the electron gains up to 0.18 eV by exchange with itself.", "A shallow level's depth isn't the hybrid's own, since the model takes the mass and permittivity that the study in r²SCAN used. HSE06 often makes so wide a gap too narrow, by a few tenths of an eV or, in the widest, by over 2 eV, so levels may lie further from one edge or both than is given, and one just inside the true gap may be missed."], "on DD-RSH-CAM": ["Our DFT code then relaxed the perfect cell and three of the defect's structures in DD-RSH-CAM, on the same lattice. The perfect cell's atoms moved by up to 0.02 Å, which gained 0.06 eV, and the defect's structures were given the same moves beforehand. The valence-band top and the gap of 4.49 eV are DD-RSH-CAM's by our DFT code for the crystal's own cell, whose atoms were relaxed likewise, but on a k-mesh and with its symmetry kept. That widened the gap by 0.06 eV. DD-RSH-CAM's share of exact exchange falls from 100% at short range to 24% at long range, which is the inverse of the crystal's electronic permittivity, and is half way between at 0.3 Å.", "At each structure's end our DFT code searched for a lower electronic state, with the net spin free. The atoms were held in that search, so it can miss a state that is lower only once they have moved. For the states that count it found none more than 0.03 eV lower.", "With r²SCAN, VASP also relaxed the states that are stable or nearly so in a larger supercell, of 175 atoms whose images lie 12.8 Å apart, and corrected them likewise. That changed their energies by +0.04 eV at +2. DD-RSH-CAM wasn't run in that cell, and its energies at those charges are given the same changes. Any other charge takes the change of the nearest one that was repeated.", "As the Fermi level rises through the gap, the defect's charge goes from +2 to +1, then 0. (+2/+1) is shallow: no deeper state of its electron was found, and a hydrogen-like model with a calculated band mass of 0.23 free-electron masses binds it by roughly 0.11 eV. (+1/0) is shallow: no deeper state of its electron was found, and a hydrogen-like model with a calculated band mass of 0.23 free-electron masses binds it by roughly 0.029 eV. No negative state was found to be stable in the gap.", "Counting from the valence-band top, the study from r²SCAN's energies, in HSE06's gap of 3.0 eV, has (+2/+1) shallow, about 0.11 eV from the conduction-band bottom by a hydrogen-like model; (+1/0) shallow, about 0.029 eV from the conduction-band bottom by a hydrogen-like model.", "At a charge of +2, it has 5 O at 1.60 to 1.76 Å, where Ga had 5 O at 1.91 to 1.96 Å.", "In DD-RSH-CAM some of the charge is in a band at a charge of +1, so that state is left out.", "The defect's own relaxation in DD-RSH-CAM gained 0.05 eV at +2 and 0.10 eV at 0.", "These further numbers aren't settled. A state at a charge of +1 isn't counted, since some of the charge is in a band. If it is counted, then by DD-RSH-CAM's own states, at +2, +1 and 0, (+2/+1) lies 0.11 eV below the conduction-band bottom. The energy of so spread an electron depends on the cell. At its one k-point, the perfect crystal's lowest empty level lies 1.03 eV above the conduction-band bottom, and the electron gains up to 0.48 eV by exchange with itself.", "A shallow level's depth isn't the hybrid's own, since the model takes the mass and permittivity that the study in r²SCAN used. In our tests on oxides of Zn, Cd or main-group metals, DD-RSH-CAM's gap was usually wider than the measured one, in nine of them by 0.7 eV on average. So this gap may be too wide, and levels may lie nearer one edge or both than is given."]}, "run_times": ["HSE06 single point, with a search for lower states, in our DFT code (63 atoms): 171 s on 8 vCPUs (AMD EPYC).", "HSE06 relaxation, with a search for lower states, in our DFT code (63 atoms): 124 s on 8 vCPUs (AMD EPYC).", "HSE06 band edges of the host in our DFT code (7 atoms): 11 s on 16 vCPUs (AMD EPYC).", "HSE06 relaxation of the host's own cell in our DFT code (7 atoms): 36 s on 8 vCPUs (AMD EPYC).", "HSE06 band edges of the host in our DFT code (7 atoms): 19 s on 8 vCPUs (AMD EPYC).", "HSE06 relaxation, with a search for lower states, in our DFT code, 3 runs (63 atoms): 18 to 21 s each on one H200.", "DD-RSH-CAM single point, with a search for lower states, in our DFT code (63 atoms): 296 s on 8 vCPUs (AMD EPYC).", "DD-RSH-CAM relaxation, with a search for lower states, in our DFT code (63 atoms): 214 s on 8 vCPUs (AMD EPYC).", "DD-RSH-CAM band edges of the host in our DFT code (7 atoms): 19 s on 16 vCPUs (AMD EPYC).", "DD-RSH-CAM relaxation of the host's own cell in our DFT code (7 atoms): 60 s on 8 vCPUs (AMD EPYC).", "DD-RSH-CAM band edges of the host in our DFT code (7 atoms): 63 s on 8 vCPUs (Intel Xeon).", "DD-RSH-CAM relaxation, with a search for lower states, in our DFT code, 3 runs (63 atoms): 25 to 30 s each on one H200.", "HSE06 single point of a reference in our DFT code, 2 runs (4 atoms): 20 to 37 s each on 8 vCPUs (AMD EPYC).", "r²SCAN single point, with a search for lower states, in our DFT code, 2 runs (63 atoms): 30 s each on 8 vCPUs (AMD EPYC).", "r²SCAN single point of a reference in our DFT code, 2 runs (4 atoms): 3 to 4 s each on 8 vCPUs (AMD EPYC)."]}